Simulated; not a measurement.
{"formula": "KCrP2SeS6", "space_group": "C2", "property": "effective masses", "method": {"name": "r²SCAN+rVV10 without spin–orbit coupling or phonons, as the bare bands' conductivity masses, averaged over each edge's carriers at 300 K", "program": "The DFT code and BoltzTraP2 26.3.1"}, "notes": ["A carrier's mass is the harmonic mean over directions.", "The distance to the next band is the least at one k-point, among the states within 0.1 eV of the edge.", "The moments are held in their order, which a real crystal may have lost at 300 K. Another order, even of nearly the same energy, can halve or double a heavy mass.", "The remaining notes are on the crystal's structure and ground state.", "Without a U, the gap in r²SCAN+rVV10 of a compound with moments on an open d shell can be several times too narrow.", "r²SCAN+rVV10 can choose the wrong magnetic order, or give one to a crystal that really has none."], "caution": "Some of these results are doubtful; see the notes after them.", "values": {"electron_mass_mₑ": 4.6, "electron_masses_by_direction_mₑ": {"along b": 1.7, "at 20° from [101]": 24, "at 2° from [10−1]": 36}, "electron_density_of_states_mass_mₑ": 7.4, "effective_density_of_conduction_states_at_300_K_per_cm3": 5e+20, "distance_to_the_next_conduction_band_of_its_spin_eV": 0.05, "hole_mass_mₑ": 4.0, "hole_masses_by_direction_mₑ": {"at 3° from [101]": 1.7, "along b": 9.5, "at 21° from [10−1]": 15}, "hole_density_of_states_mass_mₑ": 7.5, "effective_density_of_valence_states_at_300_K_per_cm3": 5.1e+20, "distance_to_the_next_valence_band_of_its_spin_eV": 0.04}, "structure": {"cell": {"a": 8.728, "b": 9.534, "c": 6.346, "beta": 97.53}, "sites": [["K", "2a", 0, 0, 0], ["Cr", "2b", 0, 0.3743, 0.5], ["P", "4c", 0.207, 0.7222, 0.5817], ["Se", "2b", 0, 0.8689, 0.5], ["S", "4c", 0.1472, 0.5468, 0.728], ["S", "4c", 0.1544, 0.3455, 0.2141], ["S", "4c", 0.1792, 0.2024, 0.6744]], "relaxed_in": "r²SCAN+rVV10", "starting_structure": "a calculated one from the Open Quantum Materials Database"}, "ground_state": {"method": "r²SCAN+rVV10", "program": "dft", "energy_above_hull_meV_per_atom": 1, "magnetic_order": "antiferromagnetic"}, "notes_on_the_results": {"notes": ["The magnetic cell is twice as large as the crystal's primitive cell. That folds the bands, so the next band can be the same one, brought from another wavevector."], "on_the_method": {"known_error": "We have no test on magnets or on bands as narrow as its electrons' and holes', whose masses depend strongly on the functional, and whose real carriers often hop as small polarons."}}, "run_times": {"this_property": ["r²SCAN+rVV10 single point with band energies, 6 runs (22 atoms, 80 k-points, spin-polarised): from 16 s (bands at 2 k-points) to 3.6 min (bands at 320 k-points) on 16 vCPUs, summing to 8.4 min.", "BoltzTraP2, band interpolation and Boltzmann transport (22 atoms, 20 bands, 521 irreducible k-points): 7 s on 4 vCPUs (Intel Xeon).", "Together these used 2.2 vCPU-hours."]}}